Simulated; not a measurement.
{"formula": "Sr3CaMn2FeO10", "space_group": "I4mm", "property": "magnetic moments under pressure", "method": {"name": "r²SCAN+U (U = 1.7 eV on Mn and 2.5 eV on Fe), from cells of slightly less and more volume with the shape and atoms relaxed, at 0 K", "program": "dft", "known_error": "In our tests of r²SCAN on three strongly magnetic metals, the net moment's fall with pressure was within 12% of the measured one in two of them, but three times too small in YFe₂, and in 29 crystals whose d ln m/d ln V was 1 or more, another meta-GGA found no magnetic order in half, and typically differed by a factor of two in the rest."}, "notes": ["The remaining notes are on the crystal's structure and ground state.", "r²SCAN+U can choose the wrong magnetic order, or give one to a crystal that really has none."], "caution": "The crystal's structure or ground state is in some doubt; see the notes after the results.", "structure": {"cell": {"a": 3.8, "c": 27.49}, "sites": [["Sr", "2a", 0, 0, 0], ["Sr", "2a", 0, 0, 0.1339], ["Sr", "2a", 0, 0, 0.2736], ["Ca", "2a", 0, 0, 0.4044], ["Mn", "2a", 0, 0, 0.5618], ["Mn", "2a", 0, 0, 0.8457], ["Fe", "2a", 0, 0, 0.7037], ["O", "2a", 0, 0, 0.4924], ["O", "2a", 0, 0, 0.633], ["O", "2a", 0, 0, 0.7751], ["O", "2a", 0, 0, 0.9132], ["O", "4b", 0, 0.5, 0.0639], ["O", "4b", 0, 0.5, 0.2041], ["O", "4b", 0, 0.5, 0.346]], "relaxed_in": "r²SCAN+U (U = 1.7 eV on Mn and 2.5 eV on Fe)", "starting_structure": "a calculated one from the Materials Project"}, "values": {"log_moment_slope_with_log_volume": 0.5, "hydrostatic_bulk_modulus_GPa": 154}, "ground_state": {"method": "r²SCAN+U", "program": "dft", "energy_above_hull_meV_per_atom": 28, "magnetic_order": "ferromagnetic", "kind_of_order_is_decided_in_this_method": false}, "notes_on_the_results": {"notes": ["With 2% less and more volume (steps of 0.02 in ln V), and the shape and atoms relaxed, in the same magnetic order, the pressure changes by +3.25 and −2.91 GPa, which is a bulk modulus of 154 GPa. Each 1% of volume changes a by 0.34% and c by 0.33%.", "The integral of the spin density's size, which is 0.65 μB per atom, changes by −0.95% when squeezed and by +1.06% when stretched, so d ln m/d ln V is 0.50. The net moment doesn't change.", "The remaining notes are on the crystal's structure and ground state.", "The magnetic order is undecided, since the lowest states are too close to rank with confidence.", "The Fe ions lie on a symmetry axis and, by a rough count from the net moment, may have their d level partly filled, and no run started from a Jahn–Teller distortion that alternates from ion to ion. So r²SCAN+U could have missed a gap that needs such a distortion, or an order of the orbitals or charges.", "The crystal comes out as a metal with its U, which suits insulators: a U favours moments, and an order of charges or orbitals that would open a gap can be missed."]}, "run_times": {"this_property": ["r²SCAN+U relaxation in a fixed cell, 7 runs (17 atoms, 484 k-points, spin-polarised): from 70 s (5 steps) to 93 s (7 steps) on 16 vCPUs (AMD EPYC), summing to 9.3 min."]}}